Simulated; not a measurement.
{"material": "WSi₂ on N-terminated diamond(001)", "family": "contacts to diamond", "design": {"semiconductor": "diamond", "face": "(001)", "contact": "WSi2", "termination": "N"}, "name": "WSi₂ on N-terminated diamond(001)", "semiconductor": "diamond", "semiconductor_face": "(001)", "contact": "WSi2", "contact_structure": "MoSi₂ type", "contact_space_group": "I4/mmm", "spin": "none, so any magnetic order is left out", "terminating_element": "N", "segregated_element": null, "method": "Periodic cells of alternating semiconductor and contact, each with two interfaces and its own orientation of the contact, which takes the strain. The learned potential PET-MAD chose each cell's endings and arrangement. Our DFT code then relaxed all but the semiconductor's middle in r²SCAN (PAW, 480 eV). A barrier joins r²SCAN's Fermi level to the bulk's HSE06 band edges through the electrostatic potential in that middle, with spin–orbit coupling in the valence edge. It and the interface energy are means of the cell's two interfaces. The interface energy is against the bulk semiconductor and the strained contact, whose strain energy is the learned potential's, at the chemical potentials given, which are in the middle of any range that is left free, and against the pure element for any added atoms. That with no reservoir has each cell at the potentials that favour it least, of those that the two crystals allow. A relaxation has settled once its forces are under 0.12 eV/Å and the next step promises under 0.03 eV, or once they are under 0.35 eV/Å and two steps have gained under 0.03 eV.", "check_against_measurements": {"summary": "This method failed its comparison with measurements on such contacts. Against published hole barriers of 38 contacts on bare or terminated diamond, it was 0.62 eV off (root mean square), and 0.31 eV too high on average. The difference between two contacts or terminations was 0.66 eV off, which ties with the 0.67 eV of predicting none. Compounds and interface energies are unchecked. That comparison came before terminated faces were made to keep their order, and a rerun of most of those cases was no better. The calculated gap is 5.30 eV, against a measured 5.47 (as quoted by Baumann and Nemanich, Journal of Applied Physics 83, 2072, 1998). So these values are this method's, and aren't known to be a real contact's.", "properties": {}}, "notes": ["with one cell, the barrier is that of the arrangement found, and another search could give a different one", "every interface is clean and at 0 K; the search lets the outer 3 to 4 Å of each crystal mix, which for a reactive metal can take up most or all of the contact, as that may be only 11 Å thick", "the search is short and can miss the lowest arrangement, and the barriers have no image lowering or band bending", "the k-mesh is shifted to leave out the zone's centre, so states at a band's very edge aren't sampled; a negative barrier means that the Fermi level lies in the band, and its size is rough", "VASP supplied the band edges' small steps from the k-mesh to the true extrema, and the spin–orbit shift", "each face has one terminating atom for each of its outer atoms, and the search favoured arrangements that keep that layer on it under the contact"], "electron_barrier_eV": 3.14, "hole_barrier_eV": 2.16, "hse06_band_gap_eV": 5.3, "interface_energy_J_per_m2": 4.52, "interface_energy_with_no_reservoir_J_per_m2": 4.52, "values_are": "means over the cells", "cells_without_a_result": 0, "barrier_standard_error_eV": 0.17, "barrier_standard_error_is": "from the 0.17 eV by which such a contact's cells usually scatter", "chemical_potentials_against_the_elements_eV": {"C": 0.0, "W": -0.47, "Si": -0.23}, "cells": [{"contact_face": "(001)", "contact_strains_percent": [-0.8, -0.8], "area_angstrom2": 50.7, "formula": "C136N16Si40W20", "electron_barrier_eV": 3.14, "hole_barrier_eV": 2.16, "interface_energy_J_per_m2": 4.52, "rough_electron_barriers_at_the_semiconductors_upper_and_lower_faces_from_the_field_in_its_middle_eV": [3.04, 3.23], "k_mesh": [4, 4, 1], "largest_force_eV_per_angstrom": 0.316, "relaxation_settled": true, "thickest_mixed_layer_angstrom": 0.0, "contact_atoms": 60, "contact_atoms_over_3.6_angstrom_from_the_semiconductors": 50, "structure_from_the_learned_potential": {"lattice_angstrom": [[5.035, 5.035, 0.0], [-5.035, 5.035, 0.0], [1.066, -2.952, 33.834]], "species": ["Si", "Si", "Si", "Si", "Si", "W", "W", "W", "W", "W", "Si", "Si", "Si", "Si", "Si", "N", "N", "N", "N", "N", "N", "N", "N", "C", "C", "C", "C", "C", "C", "C", "C", "C", "C", "C", "C", "C", "C", "C", "C", "C", "C", "C", "C", "C", "C", "C", "C", "C", "C", "C", "C", "C", "C", "C", "C", "C", "C", "C", "C", "C", "C", "C", "C", "C", "C", "C", "C", "C", "C", "C", "C", "C", "C", "C", "C", "C", "C", "C", "C", "C", "C", "C", "C", "C", "C", "C", "C", "C", "C", "C", "C", "C", "C", "C", "C", "C", "C", "C", "C", "C", "C", "C", "C", "C", "C", "C", "C", "C", "C", "C", "C", "C", "C", "C", "C", "C", "C", "C", "C", "C", "C", "C", "C", "C", "C", "C", "C", "C", "C", "C", "C", "C", "C", "C", "C", "C", "C", "C", "C", "C", "C", "C", "C", "C", "C", "C", "C", "C", "C", "C", "C", "C", "C", "C", "C", "C", "C", "C", "C", "N", "N", "N", "N", "N", "N", "N", "N", "Si", "Si", "Si", "Si", "Si", "W", "W", "W", "W", "W", "Si", "Si", "Si", "Si", "Si", "Si", "Si", "Si", "Si", "Si", "W", "W", "W", "W", "W", "Si", "Si", "Si", "Si", "Si", "Si", "Si", "Si", "Si", "Si", "W", "W", "W", "W", "W", "Si", "Si", "Si", "Si", "Si"], "cartesian_positions_angstrom": [[-3.108, 5.176, -12.36], [0.933, 7.129, -12.346], [3.94, 6.151, -12.341], [-0.071, 4.186, -12.22], [-2.111, 8.109, -12.24], [-0.05, 9.139, -11.171], [-2.126, 3.184, -11.135], [2.02, 5.178, -11.078], [0.825, 2.096, -11.103], [-1.116, 6.126, -11.021], [-3.321, 5.159, -9.716], [1.029, 7.22, -9.732], [-1.118, 1.428, -9.458], [3.662, 3.73, -9.235], [1.237, 3.74, -9.162], [3.832, 5.083, -8.043], [1.209, 7.535, -7.983], [-3.674, 5.037, -7.972], [-1.249, 2.537, -7.98], [-1.297, 7.543, -7.95], [1.208, 5.032, -7.928], [-1.239, 5.049, -7.924], [1.258, 2.516, -7.901], [-4.963, 5.037, -7.168], [2.508, 7.556, -7.179], [-0.014, 7.543, -7.134], [-2.457, 5.034, -7.137], [2.465, 5.042, -7.118], [-0.039, 5.042, -7.118], [0.002, 2.526, -7.104], [-2.526, 7.541, -7.088], [0.022, 8.81, -6.246], [2.507, 6.299, -6.251], [0.004, 1.256, -6.238], [2.522, 3.781, -6.219], [-2.51, 3.768, -6.233], [-0.005, 6.298, -6.214], [-2.509, 6.293, -6.202], [-0.026, 3.777, -6.203], [1.274, 8.813, -5.346], [-1.249, 8.82, -5.353], [1.258, 6.295, -5.342], [3.77, 6.281, -5.354], [-3.775, 6.294, -5.341], [1.248, 3.778, -5.337], [-1.269, 3.77, -5.327], [-1.256, 6.303, -5.33], [1.261, 7.55, -4.453], [1.259, 2.516, -4.446], [3.777, 5.032, -4.453], [-3.777, 5.041, -4.451], [1.257, 5.034, -4.448], [-1.261, 2.509, -4.451], [-1.254, 7.559, -4.447], [-1.262, 5.042, -4.444], [0.0, 0.0, -3.561], [0.0, 2.518, -3.561], [-2.518, 2.518, -3.561], [-2.518, 5.036, -3.561], [2.518, 2.518, -3.561], [2.518, 5.036, -3.561], [0.0, 5.036, -3.561], [0.0, 7.553, -3.561], [0.0, 1.259, -2.67], [0.0, 3.777, -2.67], [-2.518, 3.777, -2.67], [-2.518, 6.294, -2.67], [2.518, 3.777, -2.67], [2.518, 6.294, -2.67], [0.0, 6.294, -2.67], [0.0, 8.812, -2.67], [-3.777, 3.777, -1.78], [1.259, 1.259, -1.78], [-1.259, 1.259, -1.78], [-1.259, 3.777, -1.78], [-1.259, 6.294, -1.78], [3.777, 3.777, -1.78], [1.259, 3.777, -1.78], [1.259, 6.294, -1.78], [-3.777, 5.036, -0.89], [1.259, 2.518, -0.89], [-1.259, 2.518, -0.89], [-1.259, 5.036, -0.89], [-1.259, 7.553, -0.89], [3.777, 5.036, -0.89], [1.259, 5.036, -0.89], [1.259, 7.553, -0.89], [-2.518, 2.518, 0.0], [-2.518, 5.036, 0.0], [0.0, 0.0, 0.0], [0.0, 2.518, 0.0], [0.0, 5.036, 0.0], [0.0, 7.553, 0.0], [2.518, 2.518, 0.0], [2.518, 5.036, 0.0], [-2.518, 3.777, 0.89], [-2.518, 6.294, 0.89], [0.0, 1.259, 0.89], [0.0, 3.777, 0.89], [0.0, 6.294, 0.89], [0.0, 8.812, 0.89], [2.518, 3.777, 0.89], [2.518, 6.294, 0.89], [-1.259, 1.259, 1.78], [-1.259, 3.777, 1.78], [-3.777, 3.777, 1.78], [1.259, 1.259, 1.78], [1.259, 3.777, 1.78], [1.259, 6.294, 1.78], [-1.259, 6.294, 1.78], [3.777, 3.777, 1.78], [-1.259, 2.518, 2.67], [-1.259, 5.036, 2.67], [-3.777, 5.036, 2.67], [1.259, 2.518, 2.67], [1.259, 5.036, 2.67], [1.259, 7.553, 2.67], [-1.259, 7.553, 2.67], [3.777, 5.036, 2.67], [0.0, 0.0, 3.561], [0.0, 2.518, 3.561], [-2.518, 2.518, 3.561], [-2.518, 5.036, 3.561], [2.518, 2.518, 3.561], [2.518, 5.036, 3.561], [0.0, 5.036, 3.561], [0.0, 7.553, 3.561], [2.525, 3.772, 4.438], [0.009, 8.812, 4.442], [2.508, 6.306, 4.451], [0.003, 6.282, 4.448], [-0.002, 1.271, 4.444], [-2.519, 6.282, 4.445], [-0.005, 3.78, 4.458], [-2.522, 3.778, 4.463], [-1.246, 8.811, 5.308], [-1.254, 6.267, 5.322], [-1.268, 1.287, 5.319], [1.261, 3.772, 5.333], [1.256, 1.265, 5.344], [-3.776, 3.781, 5.363], [-1.265, 3.776, 5.364], [1.25, 6.285, 5.366], [-1.247, 7.507, 6.156], [3.773, 5.079, 6.152], [1.276, 2.532, 6.23], [-1.265, 2.535, 6.258], [1.266, 5.0, 6.252], [-3.788, 5.043, 6.246], [-1.257, 5.026, 6.258], [1.233, 7.567, 6.268], [-2.449, 7.538, 7.067], [2.575, 5.048, 7.074], [4.972, 5.048, 7.082], [-0.068, 7.512, 7.123], [0.023, 2.503, 7.135], [2.486, 7.589, 7.173], [0.015, 5.02, 7.179], [-2.533, 5.078, 7.167], [2.94, 3.779, 7.865], [-0.469, 8.806, 7.922], [-0.015, 1.209, 7.946], [-2.487, 6.391, 7.952], [0.015, 6.282, 7.982], [2.514, 6.26, 7.98], [0.084, 3.711, 7.987], [-2.644, 3.853, 8.011], [3.8, 6.146, 9.219], [0.891, 6.232, 9.572], [-2.099, 6.846, 9.639], [-0.055, 3.455, 9.719], [-2.962, 4.102, 9.732], [-0.037, 8.201, 11.007], [2.005, 4.203, 11.021], [0.966, 1.178, 11.078], [-2.035, 2.24, 11.139], [-1.041, 5.202, 11.15], [4.004, 5.193, 12.232], [-2.061, 7.233, 12.286], [0.982, 6.224, 12.291], [0.006, 3.2, 12.334], [-3.085, 4.219, 12.342], [-0.038, 8.225, 13.605], [-1.038, 5.216, 13.651], [-2.039, 2.183, 13.656], [1.995, 4.216, 13.604], [0.97, 1.185, 13.619], [3.998, 5.208, 14.942], [-2.048, 7.232, 14.951], [-3.061, 4.207, 14.967], [0.976, 6.22, 14.954], [-0.024, 3.201, 14.967], [-0.032, 8.234, 16.237], [-1.038, 5.213, 16.248], [-2.043, 2.19, 16.244], [1.988, 4.205, 16.237], [0.977, 1.185, 16.245], [4.001, 5.214, 17.575], [-2.046, 7.224, 17.582], [-3.052, 4.208, 17.585], [0.977, 6.219, 17.574], [-0.027, 3.199, 17.586], [-2.041, 2.197, 18.854], [1.984, 4.2, 18.857], [0.977, 1.192, 18.881], [-0.034, 8.236, 18.853], [-1.04, 5.207, 18.876], [4.003, 5.218, 20.186], [-2.034, 7.205, 20.202], [-3.064, 4.229, 20.198], [0.968, 6.213, 20.163], [-0.025, 3.201, 20.221]]}, "structure_relaxed_in_r2scan": {"lattice_angstrom": [[5.035, 5.035, 0.0], [-5.035, 5.035, 0.0], [1.183, -2.955, 33.883]], "species": ["Si", "Si", "Si", "Si", "Si", "W", "W", "W", "W", "W", "Si", "Si", "Si", "Si", "Si", "N", "N", "N", "N", "N", "N", "N", "N", "C", "C", "C", "C", "C", "C", "C", "C", "C", "C", "C", "C", "C", "C", "C", "C", "C", "C", "C", "C", "C", "C", "C", "C", "C", "C", "C", "C", "C", "C", "C", "C", "C", "C", "C", "C", "C", "C", "C", "C", "C", "C", "C", "C", "C", "C", "C", "C", "C", "C", "C", "C", "C", "C", "C", "C", "C", "C", "C", "C", "C", "C", "C", "C", "C", "C", "C", "C", "C", "C", "C", "C", "C", "C", "C", "C", "C", "C", "C", "C", "C", "C", "C", "C", "C", "C", "C", "C", "C", "C", "C", "C", "C", "C", "C", "C", "C", "C", "C", "C", "C", "C", "C", "C", "C", "C", "C", "C", "C", "C", "C", "C", "C", "C", "C", "C", "C", "C", "C", "C", "C", "C", "C", "C", "C", "C", "C", "C", "C", "C", "C", "C", "C", "C", "C", "C", "N", "N", "N", "N", "N", "N", "N", "N", "Si", "Si", "Si", "Si", "Si", "W", "W", "W", "W", "W", "Si", "Si", "Si", "Si", "Si", "Si", "Si", "Si", "Si", "Si", "W", "W", "W", "W", "W", "Si", "Si", "Si", "Si", "Si", "Si", "Si", "Si", "Si", "Si", "W", "W", "W", "W", "W", "Si", "Si", "Si", "Si", "Si"], "cartesian_positions_angstrom": [[-3.22, 5.171, -12.426], [0.889, 7.071, -12.407], [3.871, 6.105, -12.41], [-0.149, 4.182, -12.29], [-2.196, 8.08, -12.326], [-0.088, 9.07, -11.209], [-2.221, 3.182, -11.18], [1.977, 5.144, -11.091], [0.727, 2.084, -11.118], [-1.206, 6.132, -11.07], [-3.37, 5.165, -9.73], [0.999, 7.175, -9.731], [-1.124, 1.552, -9.459], [3.65, 3.726, -9.25], [1.219, 3.67, -9.164], [3.789, 5.08, -8.041], [1.206, 7.53, -7.982], [-3.686, 5.043, -7.972], [-1.266, 2.547, -7.953], [-1.304, 7.539, -7.931], [1.215, 4.996, -7.938], [-1.241, 5.025, -7.928], [1.264, 2.497, -7.872], [-4.978, 5.052, -7.185], [2.496, 7.558, -7.164], [-0.018, 7.546, -7.14], [-2.46, 5.037, -7.142], [2.473, 5.045, -7.132], [-0.045, 5.037, -7.124], [-0.002, 2.522, -7.103], [-2.528, 7.537, -7.074], [0.004, 8.826, -6.257], [2.497, 6.296, -6.247], [0.009, 1.255, -6.237], [2.524, 3.786, -6.213], [-2.511, 3.773, -6.236], [-0.006, 6.295, -6.225], [-2.505, 6.288, -6.202], [-0.014, 3.772, -6.202], [1.262, 8.815, -5.361], [-1.252, 8.822, -5.345], [1.25, 6.304, -5.34], [3.772, 6.284, -5.362], [-3.771, 6.288, -5.336], [1.255, 3.783, -5.328], [-1.262, 3.769, -5.33], [-1.252, 6.295, -5.331], [1.258, 7.563, -4.452], [1.258, 2.516, -4.446], [3.777, 5.039, -4.452], [-3.778, 5.03, -4.451], [1.258, 5.042, -4.446], [-1.261, 2.507, -4.452], [-1.255, 7.557, -4.447], [-1.262, 5.036, -4.443], [0.0, 0.0, -3.561], [0.0, 2.518, -3.561], [-2.518, 2.518, -3.561], [-2.518, 5.036, -3.561], [2.518, 2.518, -3.561], [2.518, 5.036, -3.561], [0.0, 5.036, -3.561], [0.0, 7.553, -3.561], [0.0, 1.259, -2.67], [0.0, 3.777, -2.67], [-2.518, 3.777, -2.67], [-2.518, 6.294, -2.67], [2.518, 3.777, -2.67], [2.518, 6.294, -2.67], [0.0, 6.294, -2.67], [0.0, 8.812, -2.67], [-3.777, 3.777, -1.78], [1.259, 1.259, -1.78], [-1.259, 1.259, -1.78], [-1.259, 3.777, -1.78], [-1.259, 6.294, -1.78], [3.777, 3.777, -1.78], [1.259, 3.777, -1.78], [1.259, 6.294, -1.78], [-3.777, 5.036, -0.89], [1.259, 2.518, -0.89], [-1.259, 2.518, -0.89], [-1.259, 5.036, -0.89], [-1.259, 7.553, -0.89], [3.777, 5.036, -0.89], [1.259, 5.036, -0.89], [1.259, 7.553, -0.89], [-2.518, 2.518, 0.0], [-2.518, 5.036, 0.0], [0.0, 0.0, 0.0], [0.0, 2.518, 0.0], [0.0, 5.036, 0.0], [0.0, 7.553, 0.0], [2.518, 2.518, 0.0], [2.518, 5.036, 0.0], [-2.518, 3.777, 0.89], [-2.518, 6.294, 0.89], [0.0, 1.259, 0.89], [0.0, 3.777, 0.89], [0.0, 6.294, 0.89], [0.0, 8.812, 0.89], [2.518, 3.777, 0.89], [2.518, 6.294, 0.89], [-1.259, 1.259, 1.78], [-1.259, 3.777, 1.78], [-3.777, 3.777, 1.78], [1.259, 1.259, 1.78], [1.259, 3.777, 1.78], [1.259, 6.294, 1.78], [-1.259, 6.294, 1.78], [3.777, 3.777, 1.78], [-1.259, 2.518, 2.67], [-1.259, 5.036, 2.67], [-3.777, 5.036, 2.67], [1.259, 2.518, 2.67], [1.259, 5.036, 2.67], [1.259, 7.553, 2.67], [-1.259, 7.553, 2.67], [3.777, 5.036, 2.67], [0.0, 0.0, 3.561], [0.0, 2.518, 3.561], [-2.518, 2.518, 3.561], [-2.518, 5.036, 3.561], [2.518, 2.518, 3.561], [2.518, 5.036, 3.561], [0.0, 5.036, 3.561], [0.0, 7.553, 3.561], [2.518, 3.773, 4.442], [0.009, 8.814, 4.449], [2.507, 6.304, 4.445], [0.008, 6.283, 4.452], [0.002, 1.272, 4.444], [-2.52, 6.282, 4.446], [-0.005, 3.779, 4.455], [-2.522, 3.778, 4.459], [-1.252, 8.811, 5.311], [-1.256, 6.267, 5.323], [-1.27, 1.283, 5.312], [1.259, 3.774, 5.338], [1.258, 1.261, 5.342], [-3.769, 3.784, 5.366], [-1.267, 3.776, 5.36], [1.261, 6.292, 5.364], [-1.253, 7.505, 6.162], [3.772, 5.078, 6.158], [1.277, 2.525, 6.223], [-1.267, 2.527, 6.25], [1.266, 5.008, 6.248], [-3.778, 5.046, 6.255], [-1.26, 5.026, 6.259], [1.246, 7.566, 6.27], [-2.462, 7.552, 7.08], [2.566, 5.029, 7.084], [4.982, 5.046, 7.078], [-0.059, 7.513, 7.114], [0.019, 2.496, 7.12], [2.5, 7.59, 7.182], [0.01, 5.013, 7.169], [-2.521, 5.088, 7.188], [2.905, 3.78, 7.85], [-0.416, 8.8, 7.879], [-0.009, 1.217, 7.923], [-2.494, 6.412, 7.98], [0.015, 6.263, 7.966], [2.512, 6.262, 8.009], [0.067, 3.705, 7.972], [-2.628, 3.851, 8.008], [3.87, 6.165, 9.25], [0.984, 6.232, 9.505], [-2.062, 6.903, 9.669], [-0.092, 3.458, 9.715], [-2.908, 4.1, 9.753], [-0.027, 8.15, 10.976], [2.015, 4.189, 10.961], [0.999, 1.11, 11.073], [-1.967, 2.257, 11.139], [-1.002, 5.201, 11.168], [4.018, 5.163, 12.22], [-2.036, 7.2, 12.307], [1.038, 6.227, 12.296], [0.064, 3.181, 12.334], [-3.027, 4.197, 12.356], [0.001, 8.19, 13.622], [-0.998, 5.185, 13.68], [-1.991, 2.161, 13.681], [2.028, 4.205, 13.626], [1.002, 1.156, 13.637], [4.042, 5.177, 14.914], [-2.01, 7.211, 14.935], [-3.023, 4.179, 14.96], [1.024, 6.196, 14.954], [0.025, 3.177, 14.96], [0.007, 8.207, 16.231], [-0.996, 5.188, 16.238], [-1.998, 2.165, 16.238], [2.029, 4.179, 16.236], [1.017, 1.16, 16.238], [4.038, 5.193, 17.578], [-2.004, 7.203, 17.575], [-3.016, 4.182, 17.584], [1.02, 6.187, 17.578], [0.016, 3.177, 17.577], [-1.99, 2.175, 18.852], [2.031, 4.172, 18.85], [1.021, 1.174, 18.886], [0.01, 8.207, 18.862], [-1.005, 5.182, 18.875], [4.041, 5.2, 20.166], [-1.996, 7.178, 20.177], [-3.025, 4.205, 20.171], [1.015, 6.185, 20.129], [0.012, 3.178, 20.184]]}}], "run_times": ["structure search with the learned potential PET-MAD (212 atoms): 1,397 s on 16 vCPUs (AMD EPYC).", "r²SCAN relaxation in our DFT code (212 atoms): 756 s on 16 vCPUs (Intel Xeon).", "r²SCAN single point in our DFT code (212 atoms): 712 s on 16 vCPUs (Intel Xeon)."]}